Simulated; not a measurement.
{"formula": "BaGdNiFeO5", "space_group": "P4mm", "property": "electric field gradients and quadrupole couplings", "method": {"name": "r²SCAN+U (U = 2.4 eV on Ni and 2.5 eV on Fe)", "program": "our DFT code", "known_error": "In our tests on 74 crystals, none a known magnet or with a U, 83 quadrupole couplings lay typically 10% from the measured ones, but small ones can be far off, and in four salts with nearly degenerate d orbitals Fe's Mössbauer splittings were mostly 1.6 to 3 times too large."}, "notes": ["The gradients are for atoms at rest. Vzz is the tensor's principal value of largest size. A coupling is the size of eQVzz/h, for the isotope's tabulated quadrupole moment Q (Stone, IAEA, INDC(NDS)-0833, 2021). A site's number counts its element's sites in the structure's order.", "Spin–orbit coupling is left out, which can move the gradients at and beside Gd. In our tests it moved some heavy elements' by next to nothing, and Bi's in Bi₂Se₃ by over half.", "The gradient at Ni is less sure than the known error says. In our repeats of gradients over 0.3 × 10²¹ V/m² that passed our other checks, our DFT code's and VASP's sizes differed by over a quarter at 17 of 48 sites of Ni and 12 of 44 of Ir, against 4% of all others.", "The gradient at Gd is less sure than the known error says: in our tests on three metals, Gd's was 0.4 to 1.6 times the measured one.", "The gradients are those of the magnetic state, whose order, uneven filling of the orbitals or slight distortion can give a site a gradient or an asymmetry that the structure's symmetry forbids. Where it makes a site's atoms differ, the largest is given. An NQR line leaves out the hyperfine field of that order, which would split it.", "The remaining notes are on the crystal's structure and ground state.", "In our tests on oxides, the gap in r²SCAN with a U missed measured ones by 0.5 eV on average, and was about as often too wide as too narrow.", "r²SCAN+U can choose the wrong magnetic order, or give one to a crystal that really has none."], "structure": {"cell": {"a": 3.928, "c": 7.548}, "sites": [["Ba", "1a", 0, 0, 0], ["Gd", "1a", 0, 0, 0.47], ["Ni", "1b", 0.5, 0.5, 0.2398], ["Fe", "1b", 0.5, 0.5, 0.7266], ["O", "1b", 0.5, 0.5, 0.9727], ["O", "2c", 0.5, 0, 0.2875], ["O", "2c", 0.5, 0, 0.6693]], "relaxed_in": "r²SCAN+U (U = 2.4 eV on Ni and 2.5 eV on Fe)", "starting_structure": "a calculated one from the Open Quantum Materials Database"}, "values": {"sites": {"Ba": {"Vzz_1e21_V_per_m2": 6.5, "asymmetry": 0.01, "isotope": "137Ba", "quadrupole_coupling_size_MHz": 37.1, "highest_NQR_line_MHz": 18.5}, "Gd": {"Vzz_1e21_V_per_m2": -2.19, "asymmetry": 0.03, "isotope": "155Gd", "quadrupole_coupling_size_MHz": 67.2, "highest_NQR_line_MHz": 33.6}, "Ni": {"Vzz_1e21_V_per_m2": 11.0, "asymmetry": 0.03, "isotope": "61Ni", "quadrupole_coupling_size_MHz": 43.2, "highest_NQR_line_MHz": 21.6}, "Fe": {"Vzz_1e21_V_per_m2": 1.55, "asymmetry": 0.02}, "O1": {"Vzz_1e21_V_per_m2": 6.6, "asymmetry": 0.0, "Vzz_axis": "along c (along its bonds to Fe and Ni)", "isotope": "17O", "quadrupole_coupling_size_MHz": 4.08, "highest_NQR_line_MHz": 1.23}, "O2": {"Vzz_1e21_V_per_m2": 5.21, "asymmetry": 0.58, "Vzz_axis": "at right angles to c (towards a neighbouring Ni)", "isotope": "17O", "quadrupole_coupling_size_MHz": 3.22, "highest_NQR_line_MHz": 0.914}, "O3": {"Vzz_1e21_V_per_m2": 5.79, "asymmetry": 0.56, "Vzz_axis": "at right angles to c", "isotope": "17O", "quadrupole_coupling_size_MHz": 3.58, "highest_NQR_line_MHz": 1.02}}}, "ground_state": {"method": "r²SCAN+U", "program": "our DFT code", "energy_above_hull_meV_per_atom": 33, "magnetic_order": "antiferromagnetic"}, "notes_on_the_results": {"notes": ["By Löwdin's projections, O1's p orbital along the axis of Vzz holds 1.62 electrons, and the two across it 1.73 each on average; O2's p orbital along the axis of Vzz holds 1.66 electrons, and the two across it 1.72 each on average; O3's p orbital along the axis of Vzz holds 1.64 electrons, and the two across it 1.73 each on average. These counts move charge from anions to cations, so they compare only between sites with like neighbours, and to about 0.03 electron. In our tests an imbalance of under 0.2 electron followed the gradient poorly."]}, "run_times": {"this_property": ["Our DFT code, r²SCAN+U single point with electric field gradients (18 atoms, 200 k-points, spin-polarised): 75 s on 16 vCPUs (Intel Xeon).", "Our DFT code, r²SCAN+U single point (18 atoms, 200 k-points, spin-polarised): 1.8 min on 16 vCPUs (Intel Xeon).", "Together these used 49 vCPU-minutes."]}}